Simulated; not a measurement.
{"formula": "Ag3Ni2O4", "space_group": "P6_3/mmc", "property": "phonon-limited electrical resistivity", "method": {"name": "An attempt at harmonic phonons and their coupling to each spin's electrons by linear response in PBEsol, without spin–orbit coupling", "program": "dft", "known_error": "It leaves out magnons and disorder of the spins, and in our tests it gave 0.24 to 0.79 times the measured resistivities of seven magnets that are ordered at 300 K, and Fe's current a polarisation of 21%, against 77% measured in a film (arXiv:2412.20531)."}, "notes": ["It's in PBEsol since we don't run r²SCAN's linear response on magnets.", "The remaining notes are on the crystal's structure and ground state.", "Without a U, r²SCAN can turn an insulating oxide or halide with moments into a metal.", "r²SCAN can give a metal moments that are too large, or that the real one lacks, and can choose the wrong order."], "caution": "Some of these results are doubtful; see the notes after them.", "values": {"resistivity_300K_microohm_cm": null}, "structure": {"cell": {"a": 2.914, "c": 28.408}, "sites": [["Ag", "2c", "1/3", "2/3", 0.25], ["Ag", "4f", "1/3", "2/3", 0.0402], ["Ni", "4f", "1/3", "2/3", 0.6424], ["O", "4e", 0, 0, 0.1066], ["O", "4f", "1/3", "2/3", 0.1767]], "relaxed_in": "r²SCAN", "starting_structure": "a measured one from the Crystallography Open Database"}, "ground_state": {"method": "r²SCAN", "program": "dft", "energy_above_hull_meV_per_atom": 24, "magnetic_order": "ferromagnetic", "kind_of_order_is_decided_in_this_method": false}, "notes_on_the_results": {"notes": ["No value is given. PBEsol loses or turns 45% of its moments, so the response would be of another state than the ground state's. Either state may be the real one.", "In PBEsol it has an imaginary harmonic phonon, of 3.7i meV at Γ. In this magnetic order the crystal may distort, or be held by its atoms' own motion, or the functional may be wrong. A mode this small can also come from too few k-points. Over the two modes of that frequency, O has 46% of the atoms' mean square displacement, Ag 34% and Ni 20%. That displacement is 100% in the plane of a and b. O moves almost rigidly with its nearest neighbours (Ni and Ag). The run stops at the first phonon past about 2.5i meV, so any that it hadn't reached may be more strongly imaginary.", "The run wasn't on the structure given, but on the one to which it relaxes again in PBEsol.", "The remaining notes are on the crystal's structure and ground state.", "The magnetic order is undecided, since the lowest states are too close to rank with confidence."]}, "run_times": {"this_property": ["PBEsol single point (18 atoms, 64 k-points, spin-polarised): 6 s on 4 vCPUs (AMD EPYC).", "PBEsol relaxation, 3 runs (18 atoms, spin-polarised): from 19 s (338 k-points, 2 steps) to 46 s (578 k-points, 5 steps) on 16 vCPUs (Intel Xeon), summing to 97 s.", "PBEsol DFPT electron–phonon coupling with its ground state and Boltzmann resistivity, stopped early after an imaginary phonon (18 atoms, 432 k-points, 16-point q-mesh, spin-polarised): 9.1 min on 60 vCPUs (Intel Xeon).", "Together these used 9.6 vCPU-hours."]}}